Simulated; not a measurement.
{"film": "Mo", "face": "Mo(110)", "precursor": "MoCp(CO)2(NO)", "co_reactants": ["chd"], "abbreviations": {"chd": "1,3-cyclohexadiene, C6H8", "CpH": "cyclopentadiene, C5H6", "Cp": "cyclopentadienyl, C5H5", "C6H6": "benzene, C6H6"}, "about": "A calculated cycle of thermal atomic layer deposition (ALD), in growth on one face of the film itself, so it says nothing of nucleation on another material. Its values are calculated, and use a measurement only where they say so. The precursor and the process may never have been tried, and volatility wasn't calculated. * marks an adsorbed species, (g) a gas and (s) a solid. Formulas show which atoms are joined, and no multiple bonds.", "caveat": "In rev-vdW-DF2's tests of this slab with Cl, CO and an adatom, a finer k-mesh than the energies' moved an energy of adsorption by up to 0.03 eV (1.5%), a wider cell (where the site was the same) by 0.02 eV (0.8%), and more held layers by 0.02 eV (0.9%), where the percentages are of those energies' mean size. ", "series": ["Thermal ALD on Mo(110) with chd, in which the metal's precursor changes", "Thermal ALD on Mo(110) from MoCp(CO)2(NO), in which the co-reactant changes", "Thermal ALD from MoCp(CO)2(NO) and chd, in which the film or its face changes"], "conditions": "MoCp(CO)2(NO) at 10 Pa for 2 s, then chd at 100 Pa for 10 s, each followed by 5 s in vacuum.", "method": {"slab": "The slab was cut from the crystal at rev-vdW-DF2's lattice (a = 3.149 Å), and is 6.7 Å thick, with its lowest 50% of atoms held.", "dft": "Plane-wave PAW DFT in our DFT code. Each adsorbed fragment and each step was calculated alone on a slab about 11 to 14 Å wide. Learned potentials proposed poses and paths, and rev-vdW-DF2 gave the structures and the adsorbates' harmonic vibrations. r²SCAN+rVV10, optB88-vdW and RPBE are single points on those. optB88-vdW is close kin to rev-vdW-DF2, so their agreement shows little. RPBE has no dispersion, and can leave a molecule unbound on those structures, which acts as a false barrier to its landing, so its kinetics means little for bulky precursors.", "network": "The steps were listed by rule: the loss of each ligand, the scissions of small fragments, chosen transfers of H and of ligands, and the ways to volatile products. A step outside that list may be faster. A metal complex or silane that any of our cycles doses is taken only in the pose in which it lands, even where a step makes it on the face. Some have a form that is lower by 0.2 to about 2 eV, so such a step can be far too slow. A larger ligand breaks down only by the one or two routes that a rough search with the learned potential PET-MAD found easiest, and takes H in one order. That choice matters: for one Ru precursor, adding other cycles' carbon fragments cut the growth 7 to 600 times, and the precursor's own deposition thousands of times.", "rates": "Harmonic transition-state theory, on the adsorbates' own modes less a saddle's lowest, with those under 50 cm⁻¹ raised to that, and ideal gases with their full entropy. There's no tunnelling, and equivalent paths count once. Diffusion and a molecule's landing in its adsorbed state are assumed to have no barrier. An atom joins or leaves a solid, with no barrier, as a bare adatom. On a flat face a lone one usually lies well above the solid, so the last ligand may leave more easily at a real step or island. A metal atom can also do so with one of the face's O, as at a kink, and in a further run with one halogen. Either can give etching, which may or may not be real. Where DFT's layers of a compound film's own elements, or of Al or Zn, gather into islands, atoms also pass straight between those and the solids, which can speed etching as well as growth, though a step's values are a lone adatom's. Other atoms first have to leave theirs.", "simulation": "Our own mean-field rate equations, with 15 sites a nm² and nothing fitted to measurements, ran from the clean face for up to 100 cycles. Residues can go on building up for thousands, so even a growth that isn't marked as still changing may later fall, or stop. By-products never return, one with a metal, Si or B but no C or H leaves no faster than its vapour pressure in that functional allows (where it isn't also a reactant, and the calculated solids and 100 Pa of O2 can make it up; RPBE's is often many powers of ten above the others', and can give false etching), and the face keeps its structure. In a cycle, residues stay on top and block the face, and a solid that their chemical potentials favour is only noted. The precursor was also run by itself, on the steps that all its cycles on this face share, and once more with its metal's carbides, nitrides, oxides and phosphides free to grow and one atomic layer of the film within reach. Any carbon of its own can also become graphite, with no barrier, in a third such run, and in no other. In those three its own O, and its N except on a nitride, are crowded as its other fragments are. No other solid has a surface of its own, so the model can miss the growth of an oxide that ends a real window. The cycles ended sooner only where they repeated exactly, or were very slow to integrate. Any others are marked as still changing if their deposit varied by over 5% plus 0.005 atoms a nm² in the last 30, unless they swing. A swing's mean can depend on the time steps. Bare foreign adatoms that are under 1e-20 a site name no solid, unless the face also holds islands of them, or bare carbon chains.", "crowding": "A fragment's binding weakens as in DFT's layers of it, or of one with the same two or more atoms other than H, and steeply beyond the densest, which a small cell can make too sharp for a large ligand. Any other, and NH3, is raised by the layer's spreading pressure times its van der Waals footprint, and if it's volatile by at most its binding. Any attraction in DFT's layers is left out, unless single atoms gather into islands. A gas with a calculated vapour pressure counts as volatile above 1e-4 Pa, a sharp switch that can itself start or stop the growth. Only this cycle's own layers lend their curves, so another cycle on this face may crowd the same fragment differently. A molecule that may lie on top of the layer takes almost no room, so one that evaporates slowly can pile up past a layer. A metal complex's saddle is raised as its reactants are, and any other by the mean of its two sides. There are no hydrogen bonds between unlike species, so NH3 and H2O are hindered too much. In 5678 of our rev-vdW-DF2 calculations of a fragment or a saddle in a layer of another, made after this rule was chosen, the mean rise was 0.52 eV, and 0.80 eV by this rule, whose mean error was 0.50 eV (77% of the rises' mean size). 40% of those layers were of O, CO, Cl or F, and 75% on pure metals. A full layer can jam, since a step's products need their whole size in it, which can give a false lack of growth. Growth can be very sensitive to those sizes: making one residue 7% smaller cut one cycle's a hundredfold, and giving fragments that differ only in H their own sizes, in place of one, moved some onsets by over 200 K, in several functionals alike. The model also assumes that H crowds only H, that bare metal atoms crowd only each other, that a co-reactant's own O, N, halogen, Si, B, Al or Zn species crowd only each other (but for O beside a halide or oxide precursor), and that all the rest crowd each other. In DFT's layers those groups do crowd each other. The assumption stands in for a real layer's defects and for reactions on top of it, so the groups' amounts can add up to more than a real face holds. One further run has a single group. Where a layer was calculated in two cells, and its lone fragment binds more strongly in the wider one than in the narrower, that gain is left out, as is any smaller repulsion."}, "checks_against_measurements": ["This model missed our pass mark against published processes (70% of each outcome right, and temperatures within 50 K, better than guessing their median and 75% in order). So did an earlier version, whose cases guided its changes. It ran at its own doses, on flat faces, and is fitted to no case, but wasn't built blind to any. Growth counted, self-limited or not, at any temperature that the paper tried, unless one foreign solid stayed favoured. The figures are rev-vdW-DF2's. Its new cases are too few for a pass. Of 6 processes that grew the metal, it grew it in 3, but all of those are just old cases with one more dose. In 6 that grew an oxide or a nitride, it grew no metal, but nothing else either. For 7 precursors, its temperatures of decomposition were a mean 219 K from the published ones (42% of the absolute temperature; +162 K with its sign), or 120 K (23%; +40 K) if their carbon can become graphite, against 85 K for guessing their median. Many of the published ones are only upper bounds, and one is disputed. On the old cases, which are no test of the changes, it grew the metal in 19 of the 24 that did (RPBE in 4, and rev-vdW-DF2 in 2 if every adsorbate crowds every other), and wrongly in 3 of the 11 that didn't. It was off by 78 K (16%; +58 K) in 18 lowest reported temperatures of growth, against 47 K for guessing, and by 267 K (50%; +255 K) in 8 of decomposition, or 126 K (24%; +37 K) with graphite, against 86 K. Temperatures outside 50 to 650 °C count as those ends, and without graphite 9 of the 15 precursors didn't decompose below 650 °C. Most of the processes that grew the metal burn the ligands of Ru, Rh or Ir, and none confirms the model's growth from a chloride, or of a silicide or an aluminide.", "Against the tabulated enthalpies of 26 whole reactions of 12 precursors (halides, carbonyls and RuO₄), for each molecule of precursor, the mean absolute error was 1.57 eV (47% of the mean size) in rev-vdW-DF2, 1.59 (47%) in r²SCAN+rVV10, 1.94 (57%) in optB88-vdW and 1.76 (52%) in RPBE. Every one was too far uphill in every method, so the methods' spread doesn't show this error. VASP repeated three of them in all but RPBE, and was a further 0.05 to 0.36 eV uphill (2% to 13% of the error). In rev-vdW-DF2, 93 differences between them of over 0.3 eV (5.1 on average) were 15% off, and 95% had the right sign. So rev-vdW-DF2 missed our pass mark (0.5 eV and 15%). For 3 that burn two precursors' ligands, the mean absolute error was 5.53 eV (8.9% of the mean size) in rev-vdW-DF2, 4.46 (7.1%) in r²SCAN+rVV10, 5.67 (9.1%) in optB88-vdW and 4.88 (7.8%) in RPBE. So rev-vdW-DF2 missed our pass mark (the same).", "Against 15 barriers of small molecules on Ru, Rh, Ir and NiAl, derived from measurements (three are those of functionals that match molecular beams, one of them RPBE), the mean absolute error was 0.41 eV (46% of the mean size) in rev-vdW-DF2, 0.50 (55%) in r²SCAN+rVV10, 0.35 (39%) in optB88-vdW and 0.16 (18%) in RPBE. On average rev-vdW-DF2 put the 7 from the gas 0.56 eV (77%) too low, the 5 splittings on the surface 0.29 eV (31%) too low and the 3 recombinations 0.28 eV (22%) too high. In rev-vdW-DF2, 29 differences between them of over 0.2 eV (0.87 on average) were 58% off, and 86% had the right sign. So rev-vdW-DF2 missed our pass mark (0.2 eV and 25%, with differences under 50% off and 85% right in sign). RPBE met it. Trends between faces are barely tested. No measured case had a halogen, a precursor or a large ligand, or was on Mo or a silicide.", "Against 9 binding energies of H, O and small molecules on Ru, Rh and Ir, derived from measurements, the mean absolute error was 0.33 eV (29% of the mean size) in rev-vdW-DF2, 0.49 (43%) in r²SCAN+rVV10, 0.33 (29%) in optB88-vdW and 0.29 (25%) in RPBE. In rev-vdW-DF2, all of them were too strong. RPBE's error is mostly that of NH₃ and two alkanes, which it binds too weakly or not at all. In rev-vdW-DF2, 7 differences between them of over 0.2 eV (0.61 on average) were 25% off, and 100% had the right sign. So rev-vdW-DF2 missed our pass mark (0.2 eV and 25%, with differences under 50% off and 85% right in sign). Trends between faces are barely tested. No measured case had a halogen, a precursor or a large ligand, or was on Mo or a compound."], "this_network": {"fragments": 110, "steps": {"with a saddle": 145, "with no saddle on their lowest proposed path": 4, "with an estimated top": 7}, "layers": 18}, "how_steps_are_given": "Each functional's list is the reaction energy and the barrier (electronic, in eV), and log10 of the rate constant per second at 200, 300 and 400 °C. All are for the bare face, and count from reactants that lie apart, so crowding changes them. A rate is the constant times each reactant's coverage, and a landing's is for one site at its dose's pressure. The bonds and the prefactor are rev-vdW-DF2's, and the prefactor goes with the electronic barrier at 300 °C. The lists of fastest steps rank only scissions, chosen transfers and desorption, and not additions or most other reverse steps, which may be faster.", "cycle": {"simulation": "rev-vdW-DF2's at 400 °C", "outcome": "no growth of Mo, with solid C favoured", "route": "A closed route for one unit of film, which doesn't run at any useful rate. It's pieced together from the commonest steps in any of that simulation's cycles, with a preference for taking up a co-reactant and for ordinary by-products.", "net": {"reaction": "MoCp(CO)2(NO)(g) + 3/4 chd(g) → Mo(s) + 3/4 C6H6(g) + CpH(g) + 3/2 CO2(g) + 1/2 HCN(g) + 1/4 N2(g)", "electronic energy, and free energy at 200, 300 and 400 °C with each gas at 1 bar, in eV": {"rev-vdW-DF2": [-0.92, -2.4, -2.69, -2.98], "r²SCAN+rVV10": [-1.0, -2.48, -2.77, -3.06], "optB88-vdW": [-0.87, -2.36, -2.65, -2.93], "RPBE": [-1.16, -2.65, -2.93, -3.22]}, "agreement": "The functionals agree on the sign at 300 °C, where they differ by up to 0.28 eV, or 10% of its mean size.", "by_other_methods": {"about": "Enthalpy at 298 K, partly from measurement. The gases and the solid's free atoms are in each method, in Gaussians, with rev-vdW-DF2's vibrations. The atoms condense by their elements' measured enthalpies of sublimation (CRC Handbook, 2000), and a compound forms from its elements in rev-vdW-DF2. It has no spin–orbit coupling, whose lowering of a heavy atom would put deposition further downhill. No rate or simulation uses it. Against the tabulated enthalpies of 12 reductions of gaseous halides and oxides by H₂, the mean absolute error was 0.46 eV (20% of the mean size) in ωB97M-V, 0.55 (23%) in ωB97M(2) and 0.35 (15%) in CCSD(T). So ωB97M-V missed our pass mark (0.5 eV and 15%). On the 26 reactions by which the slabs' methods were checked, the mean absolute error was 0.72 eV (21% of the mean size) in ωB97M-V, 0.85 (25%) in ωB97M(2) and 0.32 (9.4%) in CCSD(T). On the 3 that burn ligands, the mean absolute error was 1.68 eV (2.7% of the mean size) in ωB97M-V, 1.68 (2.7%) in ωB97M(2) and 0.32 (2.1%) in CCSD(T) (on the 1 that gave a value). No scored case had Rh or Ir.", "enthalpy_at_25_°C_eV": {"CCSD(T)": -1.95, "ωB97M-V": -2.72, "ωB97M(2)": -1.62}}}, "doses": [{"dose": "MoCp(CO)2(NO)", "sum": "MoCp(CO)2(NO)(g) + 1/2 N* → MoCpN(CO)* + 1/2 CO2(g) + 1/4 N2(g) + 1/4 C2* + O*", "steps": [{"step": "MoCp(CO)2(NO)(g) → MoCp(CO)2(NO)*", "rev-vdW-DF2": [-6.14, 0.0, 3.7, 3.7, 3.6], "r²SCAN+rVV10": [-6.77, 0.0, 3.7, 3.7, 3.6], "optB88-vdW": [-5.96, 0.0, 3.7, 3.7, 3.6], "RPBE": [-3.51, 0.0, 3.7, 3.7, 3.6]}, {"step": "MoCp(CO)2(NO)* → MoCpN(CO)2* + O*, with no saddle by assumption", "note": "Many starts of MoCp(CO)2(NO)* fell apart as they relaxed on the learned potential PET-MAD, so the simulation lets it split and rejoin with no saddle, beside any path that has one. DFT didn't test that.", "reaction_energy_eV": {"rev-vdW-DF2": -3.84, "r²SCAN+rVV10": -4.08, "optB88-vdW": -3.86, "RPBE": -3.71}}, {"step": "MoCpN(CO)2* → MoCpN(CO)* + CO*", "rev-vdW-DF2": [0.58, 1.05, 2.3, 4.2, 5.6], "r²SCAN+rVV10": [0.51, 1.08, 2.0, 4.0, 5.4], "optB88-vdW": [0.52, 1.01, 2.7, 4.6, 5.9], "RPBE": [0.33, 0.98, 3.0, 4.9, 6.1], "bonds_at_the_saddle": "Mo–C 2.70 Å", "log10_prefactor": 13.5}, {"step": "CO* → C* + O*", "times": "1/2", "rev-vdW-DF2": [-1.73, 0.83, 3.9, 5.4, 6.4], "r²SCAN+rVV10": [-1.88, 0.9, 3.1, 4.7, 5.8], "optB88-vdW": [-1.71, 0.82, 4.0, 5.4, 6.4], "RPBE": [-1.4, 1.03, 1.8, 3.6, 4.9], "bonds_at_the_saddle": "C–O 1.88 Å", "log10_prefactor": 12.7}, {"step": "CO* + O* → CO2*", "times": "1/2", "rev-vdW-DF2": [1.47, 1.74, -5.9, -2.7, -0.4], "r²SCAN+rVV10": [1.56, 1.86, -7.2, -3.8, -1.3], "optB88-vdW": [1.51, 1.76, -6.1, -2.8, -0.5], "RPBE": [1.58, 1.77, -6.2, -2.9, -0.6], "bonds_at_the_saddle": "C–O 1.66 Å", "log10_prefactor": 12.6}, {"step": "CO2* → CO2(g)", "times": "1/2", "rev-vdW-DF2": [1.55, 1.55, 0.1, 3.0, 5.0], "r²SCAN+rVV10": [1.77, 1.77, -2.2, 1.0, 3.3], "optB88-vdW": [1.54, 1.54, 0.2, 3.1, 5.1], "RPBE": [0.58, 0.58, 10.5, 11.6, 12.3], "log10_prefactor": 16.7}, {"step": "2 C* → C2*", "times": "1/4", "rev-vdW-DF2": [-0.13, 1.65, -4.3, -1.3, 0.9], "r²SCAN+rVV10": [-0.1, 1.72, -5.0, -1.9, 0.4], "optB88-vdW": [-0.21, 1.57, -3.5, -0.6, 1.4], "RPBE": [-0.35, 1.39, -1.5, 1.1, 2.8], "bonds_at_the_saddle": "C–C 2.06 Å", "log10_prefactor": 13.2}, {"step": "2 N* → N2*", "times": "1/4", "rev-vdW-DF2": [1.97, 2.59, -13.7, -8.9, -5.6], "r²SCAN+rVV10": [2.1, 2.78, -15.8, -10.7, -7.0], "optB88-vdW": [2.07, 2.63, -14.1, -9.3, -5.8], "RPBE": [2.01, 2.6, -13.8, -9.0, -5.6], "bonds_at_the_saddle": "N–N 1.82 Å", "log10_prefactor": 13.8}, {"step": "N2* → N2(g)", "times": "1/4", "rev-vdW-DF2": [1.61, 1.61, -0.6, 2.4, 4.4], "r²SCAN+rVV10": [1.8, 1.8, -2.6, 0.7, 3.0], "optB88-vdW": [1.5, 1.5, 0.6, 3.3, 5.2], "RPBE": [0.78, 0.78, 8.3, 9.7, 10.6], "log10_prefactor": 16.5}]}, {"dose": "chd", "sum": "MoCpN(CO)* + 3/4 chd(g) + 1/4 C2* + O* → Mo(s) + 3/4 C6H6(g) + CpH(g) + CO2(g) + 1/2 HCN(g) + 1/2 N*", "steps": [{"step": "MoCpN(CO)* → MoCpN* + CO*", "rev-vdW-DF2": [0.7, 0.82, 4.5, 6.0, 7.1], "r²SCAN+rVV10": [0.72, 0.92, 3.4, 5.2, 6.4], "optB88-vdW": [0.74, 0.75, 5.2, 6.7, 7.7], "RPBE": [0.97, 0.97, 4.1, 5.8, 7.0], "bonds_at_the_saddle": "Mo–C 2.83 Å", "log10_prefactor": 13.2}, {"step": "chd(g) → chd*", "times": "3/4", "rev-vdW-DF2": [-2.67, 0.0, 5.0, 4.9, 4.9], "r²SCAN+rVV10": [-3.04, 0.0, 5.0, 4.9, 4.9], "optB88-vdW": [-2.45, 0.0, 5.0, 4.9, 4.9], "RPBE": [-1.0, 0.0, 5.0, 4.9, 4.9]}, {"step": "MoCpN* → Mo(Cp)* + N*", "rev-vdW-DF2": [0.36, 0.99, 2.7, 4.6, 5.8], "r²SCAN+rVV10": [0.37, 1.02, 2.4, 4.3, 5.6], "optB88-vdW": [0.39, 0.96, 3.0, 4.8, 6.1], "RPBE": [0.41, 0.93, 3.3, 5.1, 6.3], "bonds_at_the_saddle": "Mo–N 3.02 Å", "log10_prefactor": 13.3}, {"step": "chd* → cyclo[CH2CHCHCHCHCH]* + H*", "times": "3/4", "rev-vdW-DF2": [-0.6, 0.24, 11.7, 12.0, 12.2], "r²SCAN+rVV10": [-0.64, 0.27, 11.3, 11.7, 11.9], "optB88-vdW": [-0.58, 0.27, 11.3, 11.7, 11.9], "RPBE": [-0.53, 0.29, 11.2, 11.5, 11.8], "bonds_at_the_saddle": "C–H 1.52 Å", "log10_prefactor": 14.1}, {"step": "cyclo[CH2CHCHCHCHCH]* → C6H6* + H*", "times": "3/4", "rev-vdW-DF2": [-0.84, 0.1, 12.9, 13.0, 13.0], "r²SCAN+rVV10": [-0.87, 0.12, 12.7, 12.8, 12.9], "optB88-vdW": [-0.87, 0.12, 12.7, 12.8, 12.9], "RPBE": [-0.83, 0.11, 12.8, 12.9, 12.9], "bonds_at_the_saddle": "C–H 1.43 Å", "log10_prefactor": 13.8}, {"step": "C6H6* → C6H6(g)", "times": "3/4", "rev-vdW-DF2": [2.52, 2.52, -10.3, -5.6, -2.4], "r²SCAN+rVV10": [2.8, 2.8, -13.3, -8.1, -4.5], "optB88-vdW": [2.33, 2.33, -8.3, -4.0, -1.0], "RPBE": [0.94, 0.94, 6.4, 8.2, 9.4], "log10_prefactor": 16.5}, {"step": "Mo(Cp)* → Mo* + (Cp)*", "rev-vdW-DF2": [-0.03, 0.15, 11.0, 11.3, 11.5], "r²SCAN+rVV10": [-0.05, 0.18, 10.7, 11.1, 11.3], "optB88-vdW": [-0.07, 0.11, 11.4, 11.7, 11.9], "RPBE": [-0.12, 0.11, 11.4, 11.6, 11.8], "bonds_at_the_saddle": "Mo–C 3.27 Å", "log10_prefactor": 12.6}, {"step": "(Cp)* + H* → CpH*", "rev-vdW-DF2": [0.68, 0.93, 3.5, 5.2, 6.4], "r²SCAN+rVV10": [0.73, 0.98, 2.9, 4.7, 6.0], "optB88-vdW": [0.66, 0.98, 3.0, 4.7, 6.0], "RPBE": [0.63, 0.95, 3.3, 5.0, 6.2], "bonds_at_the_saddle": "C–H 1.48 Å", "log10_prefactor": 13.3}, {"step": "CpH* → CpH(g)", "rev-vdW-DF2": [2.52, 2.52, -8.9, -4.2, -0.9], "r²SCAN+rVV10": [2.81, 2.81, -12.0, -6.7, -3.1], "optB88-vdW": [2.36, 2.36, -7.2, -2.8, 0.3], "RPBE": [1.12, 1.12, 6.1, 8.1, 9.6], "log10_prefactor": 18.0}, {"step": "C2* → 2 C*", "times": "1/4", "rev-vdW-DF2": [0.13, 1.78, -5.2, -2.0, 0.3], "r²SCAN+rVV10": [0.1, 1.82, -5.6, -2.3, 0.1], "optB88-vdW": [0.21, 1.78, -5.1, -1.9, 0.4], "RPBE": [0.35, 1.74, -4.7, -1.5, 0.7], "bonds_at_the_saddle": "C–C 2.06 Å", "log10_prefactor": 13.7}, {"step": "CO* + O* → CO2*", "values": "as above"}, {"step": "CO2* → CO2(g)", "values": "as above"}, {"step": "C* + N* → CN*", "times": "1/2", "rev-vdW-DF2": [0.51, 1.96, -7.7, -4.1, -1.5], "r²SCAN+rVV10": [0.58, 2.09, -9.1, -5.2, -2.5], "optB88-vdW": [0.52, 1.95, -7.5, -4.0, -1.4], "RPBE": [0.43, 1.84, -6.4, -3.0, -0.6], "bonds_at_the_saddle": "C–N 1.88 Å", "log10_prefactor": 13.2}, {"step": "CN* + H* → HCN*", "times": "1/2", "rev-vdW-DF2": [0.12, 1.24, 0.5, 2.8, 4.4], "r²SCAN+rVV10": [0.18, 1.32, -0.4, 2.1, 3.8], "optB88-vdW": [0.11, 1.25, 0.4, 2.7, 4.3], "RPBE": [0.08, 1.24, 0.5, 2.8, 4.4], "bonds_at_the_saddle": "C–H 1.65 Å", "log10_prefactor": 13.7}, {"step": "HCN* → HCN(g)", "times": "1/2", "rev-vdW-DF2": [3.36, 3.36, -18.3, -12.1, -7.8], "r²SCAN+rVV10": [3.65, 3.65, -21.4, -14.7, -10.0], "optB88-vdW": [3.23, 3.23, -16.9, -11.0, -6.8], "RPBE": [2.58, 2.58, -9.9, -5.2, -1.9], "log10_prefactor": 17.4}, {"step": "Mo* → Mo(s)", "reaction_energy_eV": {"rev-vdW-DF2": -1.12, "r²SCAN+rVV10": -1.18, "optB88-vdW": -1.03, "RPBE": -0.99}}]}]}, "competing_reactions": {"fastest_steps_of_each_reactant_and_ligand": {"MoCp(CO)2(NO)*": [{"step": "MoCp(CO)2(NO)* → MoCpN(CO)2* + O*, with no saddle by assumption", "values": "as above"}, {"step": "MoCp(CO)2(NO)* → MoCp(CO)(NO)* + CO*", "rev-vdW-DF2": [-0.04, 0.55, 7.5, 8.5, 9.2], "r²SCAN+rVV10": [-0.13, 0.54, 7.6, 8.6, 9.3], "optB88-vdW": [-0.08, 0.53, 7.6, 8.6, 9.3], "RPBE": [-0.17, 0.59, 7.0, 8.1, 8.9], "bonds_at_the_saddle": "Mo–C 2.58 Å", "log10_prefactor": 13.3}, {"step": "MoCp(CO)2(NO)* → MoCp(CO)2* + NO*", "rev-vdW-DF2": [-0.37, 0.52, 7.4, 8.3, 9.0], "r²SCAN+rVV10": [-0.49, 0.51, 7.4, 8.4, 9.0], "optB88-vdW": [-0.37, 0.53, 7.2, 8.2, 8.9], "RPBE": [-0.38, 0.55, 7.0, 8.0, 8.7], "bonds_at_the_saddle": "Mo–O 2.92 Å", "log10_prefactor": 12.8}, {"step": "MoCp(CO)2(NO)* → MoCp(CO)2(NO)(g)", "rev-vdW-DF2": [6.14, 6.14, -44.8, -33.3, -25.3], "r²SCAN+rVV10": [6.77, 6.77, -51.5, -38.9, -30.0], "optB88-vdW": [5.96, 5.96, -42.8, -31.7, -23.9], "RPBE": [3.51, 3.51, -16.7, -10.2, -5.6], "log10_prefactor": 20.7}], "chd*": [{"step": "chd* → cyclo[CH2CHCHCHCHCH]* + H*", "values": "as above"}, {"step": "chd* → chd(g)", "rev-vdW-DF2": [2.67, 2.67, -10.8, -5.8, -2.3], "r²SCAN+rVV10": [3.04, 3.04, -14.8, -9.1, -5.1], "optB88-vdW": [2.45, 2.45, -8.4, -3.8, -0.6], "RPBE": [1.0, 1.0, 7.0, 8.9, 10.2], "log10_prefactor": 17.7}], "(Cp)*": [{"step": "(Cp)* → CHCHCHCHCH*", "rev-vdW-DF2": [-0.53, 0.63, 6.7, 7.8, 8.6], "r²SCAN+rVV10": [-0.61, 0.65, 6.6, 7.7, 8.5], "optB88-vdW": [-0.52, 0.66, 6.4, 7.6, 8.4], "RPBE": [-0.46, 0.69, 6.2, 7.4, 8.2], "bonds_at_the_saddle": "C–C 2.00 Å", "log10_prefactor": 13.4}, {"step": "(Cp)* → cyclo[CCHCHCHCH]* + H*", "rev-vdW-DF2": [-0.31, 0.75, 6.2, 7.3, 8.2], "r²SCAN+rVV10": [-0.41, 0.75, 6.2, 7.4, 8.2], "optB88-vdW": [-0.29, 0.8, 5.7, 6.9, 7.8], "RPBE": [-0.27, 0.78, 5.9, 7.1, 8.0], "bonds_at_the_saddle": "C–H 1.51 Å", "log10_prefactor": 14.0}], "CO*": [{"step": "CO* → C* + O*", "values": "as above"}, {"step": "CO* → CO(g)", "rev-vdW-DF2": [1.97, 1.97, -4.7, -1.1, 1.4], "r²SCAN+rVV10": [2.17, 2.17, -6.7, -2.8, -0.1], "optB88-vdW": [1.91, 1.91, -4.0, -0.5, 1.8], "RPBE": [1.45, 1.45, 0.9, 3.5, 5.3], "log10_prefactor": 16.2}], "NO*": [{"step": "NO* → N* + O*", "note": "Its lowest proposed path had no saddle. Any further barrier is the height of a pose on that path over the lowest one.", "rev-vdW-DF2": [-3.16, 0.0, 13.0, 13.1, 13.1], "r²SCAN+rVV10": [-3.37, 0.0, 13.0, 13.1, 13.1], "optB88-vdW": [-3.22, 0.0, 13.0, 13.1, 13.1], "RPBE": [-3.12, 0.0, 13.0, 13.1, 13.1], "log10_prefactor": 13.1}, {"step": "NO* → NO(g)", "rev-vdW-DF2": [3.82, 3.82, -23.5, -16.5, -11.5], "r²SCAN+rVV10": [3.96, 3.96, -24.9, -17.7, -12.6], "optB88-vdW": [3.8, 3.8, -23.2, -16.2, -11.4], "RPBE": [2.97, 2.97, -14.3, -8.9, -5.1], "log10_prefactor": 17.2}]}, "the_precursor_alone": {"about": "One dose and purge of the precursor on the clean face at 400 °C, in rev-vdW-DF2's simulation.", "gases_given_off_less_taken_up_per_nm2": {"MoCp(CO)2(NO)(g)": -2.1, "CO(g)": 1.9, "H2(g)": 0.34, "N2(g)": 0.014, "HCN(g)": 0.0063}, "left_on_each_nm2": {"O*": 2.4, "MoCpN(CO)*": 1.9, "C2*": 0.4, "C*": 0.21, "N*": 0.11}, "one_of_its_routes": "MoCp(CO)2(NO)(g) → MoCpN(CO)* + CO(g) + O*", "steps": [{"step": "MoCp(CO)2(NO)(g) → MoCp(CO)2(NO)*", "values": "as above"}, {"step": "MoCp(CO)2(NO)* → MoCpN(CO)2* + O*, with no saddle by assumption", "values": "as above"}, {"step": "MoCpN(CO)2* → MoCpN(CO)* + CO*", "values": "as above"}, {"step": "CO* → CO(g)", "values": "as above"}]}, "by_thermodynamics": {"about": "Each reactant's most favourable overall reaction by itself or with the film, whatever its rate, among the calculated solids and this network's gases, by rev-vdW-DF2's free energy at 300 °C.", "MoCp(CO)2(NO)": {"reaction": "33/2 Mo(s) + MoCp(CO)2(NO)(g) → 7 Mo2C(s) + Mo2N(s) + 3/2 MoO2(s) + 5/2 H2(g)", "electronic energy, and free energy at 200, 300 and 400 °C with each gas at 1 bar, in eV": {"rev-vdW-DF2": [-10.91, -11.78, -11.79, -11.84], "r²SCAN+rVV10": [-10.81, -11.68, -11.7, -11.74], "optB88-vdW": [-10.86, -11.73, -11.75, -11.79], "RPBE": [-6.62, -7.49, -7.5, -7.54]}, "agreement": "The functionals agree on the sign at 300 °C, where they differ by up to 4.29 eV, or 40% of its mean size."}, "chd": {"reaction": "12 Mo(s) + chd(g) → 6 Mo2C(s) + 4 H2(g)", "electronic energy, and free energy at 200, 300 and 400 °C with each gas at 1 bar, in eV": {"rev-vdW-DF2": [-3.73, -6.25, -6.57, -6.91], "r²SCAN+rVV10": [-3.1, -5.63, -5.95, -6.29], "optB88-vdW": [-3.42, -5.94, -6.26, -6.61], "RPBE": [-1.94, -4.47, -4.79, -5.13]}, "agreement": "The functionals agree on the sign at 300 °C, where they differ by up to 1.78 eV, or 30% of its mean size."}}, "decomposition_in_the_gas": {"method": "Single points in Gaussian bases in our DFT code, on PBE0-D3(BJ) structures, for the single steps that a search with the learned potential OrbMol-v2 found likeliest. Saddles have transition-state theory's rates, and bonds that break without one a ceiling, from rejoining at every collision. The rates are for 10 Pa of the vapour in 100 Pa of N2, and are forward ones alone, so less is lost where the products rejoin. Surfaces, chains and routes of several steps aren't counted, and can be far faster. Against 5 measured rates of silanes' and aluminium alkyls' eliminations at high pressure, the rates were off by a mean factor of 18.1 in ωB97M-V, 19.8 in PBE0-D3(BJ) and 86.0 in r²SCAN-D4. As free-energy barriers, in ωB97M-V, 8 differences between them of over 0.2 eV (0.68 on average) were 29% off, and 100% had the right sign. So ωB97M-V missed our pass mark (tenfold, with differences under 50% off and 85% right in sign). No transition metal's rate was checked, nor the slowing at low pressure. These rates aren't in the simulation.", "MoCp(CO)2(NO)": {"fastest_at_400_°C": "MoCp(CO)2(NO) → MoCp(CO)(NO) + CO", "log10 of a ceiling on the calculated channels' forward rate per second at 200, 300 and 400 °C": {"ωB97M-V": [-3.8, 0.0, 2.7], "PBE0-D3(BJ)": [-7.1, -2.7, 0.4], "r²SCAN-D4": [-8.1, -3.5, -0.3], "ωB97M(2)": [-5.1, -1.0, 1.8], "CCSD(T)": [-4.5, -0.5, 2.2]}}, "chd": {"fastest_at_400_°C": "chd → cyclo[CH2CHCHCHCHCH] + H", "doubts": ["A molecule with a ring or a multiple bond often falls apart fastest by a shift of hydrogen, a retro-ene step or its ring's opening, which the total lacks."], "log10 of a ceiling on the calculated channels' forward rate per second at 200, 300 and 400 °C": {"ωB97M-V": [-17.9, -11.9, -7.6], "PBE0-D3(BJ)": [-15.8, -10.2, -6.2], "r²SCAN-D4": [-14.8, -9.3, -5.4], "ωB97M(2)": [-18.4, -12.3, -7.9], "CCSD(T)": [-18.5, -12.3, -8.0]}}}}, "simulated_growth": {"about": "Simulated every 25 °C. Growth is the metal's atoms a nm² in the last cycle, and counts from 0.15. It's unlimited, as in chemical vapour deposition, if it's over 30 or if a dose of the precursor by itself still deposits over a quarter as much after 200 to 1,900 s of it, on the shared steps, which lack any traps or routes that this cycle's add. That deposit may then still be changing, by tenfold or more. What one reactant deposits otherwise is named at about that share, and etching is a net loss of the metal. Such rates assume an endless supply of gas. Self-limited growth needn't be saturated, since the cycle may clear the residues that stop a reactant by itself. A window is where growth is self-limited, the metal's share of the deposit is within 9 at.% of the film's, the precursor doesn't go on depositing with its residues, and no foreign solid is named. One is named only if it's favoured at the end of every dose (in unlimited growth, of the precursor's), among the elements and the incomplete set of compounds, nearly all binary, that were calculated. The face also has to hold over one atom a nm² of each of its foreign elements, even if only in whole ligands, so a solid may be favoured within a window too. Of several, the one that gains most for each of its atoms is named, though another may be more stable. All four functionals put every checked deposition from a halide, a carbonyl or RuO4 too far uphill, by about half of its enthalpy's mean size, so a lack of growth, or etching, may be false even where they agree.", "doubt": "The precursor's carbon has no sink in the model's main runs, so any that stays shuts the face, and limits the growth by assumption. A lack of deposition by the precursor alone, or a window's upper end, is therefore no sign that it's stable. In the other limit, if its carbon can also become graphite with no barrier, which may be too easy, the precursor alone first goes on depositing at 575 °C in rev-vdW-DF2. Only bare C atoms and chains become graphite, so any other fragments can jam the face, and delay that by over 100 K.", "rev-vdW-DF2": {"outcomes": {"50 to 650 °C": "no growth of Mo, with solid C favoured"}, "°C": [100, 150, 200, 250, 300, 350, 400], "Mo in a cycle": [0, 0, 0, 0, 0, 0, 0], "Mo from the precursor alone, with no sink for its carbon": [0, 0, 0, 0, 0, 0, 0], "Mo from the precursor alone, if its residues can form solids, and its carbon graphite, with no barrier": [0, 0, 0, 0, 0, 0, 0], "still_changing_in_the_last_cycle": "400 °C", "C left in broken ligands by its first dose": [0, 0, 0, 0, 0.03, 0.19, 1.0], "at_400_°C_where_the_cycles_give_no_growth": {"left_on_each_nm2": {"C2*": 6.2, "C*": 0.83, "MoCpN(CO)*": 0.18}, "most_limiting_step": "The face is still slowly filling with C, of which the doses remove less than they bring."}}, "r²SCAN+rVV10": {"outcomes": {"50 to 650 °C": "no growth of Mo, with solid C favoured"}, "°C": [100, 150, 200, 250, 300, 350, 400], "Mo in a cycle": [0, 0, 0, 0, 0, 0, 0], "Mo from the precursor alone, with no sink for its carbon": [0, 0, 0, 0, 0, 0, 0], "Mo from the precursor alone, if its residues can form solids, and its carbon graphite, with no barrier": [0, 0, 0, 0, 0, 0, 0], "still_changing_in_the_last_cycle": "475 °C", "C left in broken ligands by its first dose": [0, 0, 0, 0, 0.0051, 0.04, 0.24], "at_400_°C_where_the_cycles_give_no_growth": {"left_on_each_nm2": {"O*": 2.2, "MoCpN(CO)*": 2.2, "C2*": 0.072}, "most_limiting_step": "The face is still slowly filling with C and N, of which the doses remove less than they bring."}}, "optB88-vdW": {"outcomes": {"50 to 650 °C": "no growth of Mo, with solid C favoured"}, "°C": [100, 150, 200, 250, 300, 350, 400], "Mo in a cycle": [0, 0, 0, 0, 0, 0, 0], "Mo from the precursor alone, with no sink for its carbon": [0, 0, 0, 0, 0, 0, 0], "Mo from the precursor alone, if its residues can form solids, and its carbon graphite, with no barrier": [0, 0, 0, 0, 0, 0, 0], "C left in broken ligands by its first dose": [0, 0, 0, 0, 0.039, 0.21, 0.89], "at_400_°C_where_the_cycles_give_no_growth": {"left_on_each_nm2": {"C2*": 6.1, "C*": 0.98, "MoCpN(CO)*": 0.2}, "most_limiting_step": "The face is still slowly filling with C, of which the doses remove less than they bring."}}, "RPBE": {"outcomes": {"50 to 75 °C": "no growth of Mo, with solid Mo2C favoured", "100 to 650 °C": "no growth of Mo, with solid C favoured"}, "°C": [100, 150, 200, 250, 300, 350, 400], "Mo in a cycle": [0, 0, 0, 0, 0, 0, 0], "Mo from the precursor alone, with no sink for its carbon": [0, 0, 0, 0, 0, 0, 0], "Mo from the precursor alone, if its residues can form solids, and its carbon graphite, with no barrier": [0, 0, 0, 0, 0, 0, 0], "still_changing_in_the_last_cycle": "400 °C", "C left in broken ligands by its first dose": [0, 0, 0, 0.0097, 0.096, 0.54, 2.1], "at_400_°C_where_the_cycles_give_no_growth": {"left_on_each_nm2": {"C2*": 6.7, "C*": 0.55, "O*": 0.094, "MoCpN(CO)*": 0.055}, "most_limiting_step": "The face is still slowly filling with C, of which the doses remove less than they bring."}}, "rev-vdW-DF2, if every adsorbate crowds every other": {"50 to 650 °C": "no growth of Mo, with solid C favoured"}}, "one_simulated_cycle": {"about": "Cycle 100 of rev-vdW-DF2's simulation at 400 °C, on each nm². Only the largest amounts are given.", "doses": [{"dose": "MoCp(CO)2(NO)", "gases_given_off_less_taken_up": {"CO(g)": 0.0051}, "left_after_its_purge": {"C2*": 6.2, "C*": 0.82, "MoCpN(CO)*": 0.18}}, {"dose": "chd", "gases_given_off_less_taken_up": {}, "left_after_its_purge": {"C2*": 6.2, "C*": 0.83, "MoCpN(CO)*": 0.18}}], "atoms_still_piling_up_in_each_cycle": {"H": 0.0088, "C": 0.0053}}, "simulated_window_up_to_400_°C": {"rev-vdW-DF2": "none", "r²SCAN+rVV10": "none", "optB88-vdW": "none", "RPBE": "none", "agreement": "No functional has one.", "rev-vdW-DF2, if every adsorbate crowds every other": "none"}}